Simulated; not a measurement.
{"formula": "CuB2S4O16", "space_group": "P-1", "property": "magnetic ground state among collinear orders", "method": {"name": "r²SCAN", "program": "dft", "known_error": "On insulators without a U in our tests, it told rightly whether a magnet has a net moment or is an antiferromagnet in 124 of 135, missed measured ordered moments by 0.4 μB on average, and gave an order to 9 of 22 that really have none."}, "notes": ["The moments are spins alone, and a site's is that within a sphere whose radius is about 0.4 of its atom's shortest bond.", "A label such as O1 counts that element's sites, in the structure's order."], "caution": "Some of these results are doubtful; see the notes after them.", "structure": {"cell": {"a": 5.309, "b": 7.207, "c": 7.932, "alpha": 73.2, "beta": 70.86, "gamma": 85.66}, "sites": [["Cu", "1a", 0, 0, 0], ["B", "2i", 0.0985, 0.2752, 0.4644], ["S", "2i", 0.0918, 0.4208, 0.7501], ["S", "2i", 0.2815, 0.9918, 0.2945], ["O", "2i", 0.0909, 0.0721, 0.1967], ["O", "2i", 0.0818, 0.7349, 0.1046], ["O", "2i", 0.1076, 0.4229, 0.2923], ["O", "2i", 0.1795, 0.7942, 0.4336], ["O", "2i", 0.215, 0.3554, 0.5731], ["O", "2i", 0.282, 0.1203, 0.4174], ["O", "2i", 0.299, 0.4906, 0.7921], ["O", "2i", 0.4522, 0.033, 0.8125]], "relaxed_in": "r²SCAN", "starting_structure": "a measured one from the Crystallography Open Database"}, "values": {"magnetic_order": "ferromagnetic", "kind_of_order_is_decided_in_this_method": false, "net_moment_μB_per_formula_unit": 1.0, "magnetisation_T": 0.042, "site_moments_μB": {"Cu": 0.75, "O1": 0.04, "O2": 0.04}, "list_of_orders": [{"order": "spins opposed in all of the Cu–Cu pairs at 5.31 Å, all at 7.21 Å and none at 7.93 Å", "energy_meV_per_magnetic_atom": -0.1}, {"order": "spins opposed in all of the Cu–Cu pairs at 5.31 Å, all at 7.21 Å and all at 7.93 Å", "energy_meV_per_magnetic_atom": -0.1}, {"order": "spins opposed in none of the Cu–Cu pairs at 5.31 Å, all at 7.21 Å and all at 7.93 Å", "energy_meV_per_magnetic_atom": 0.0}, {"order": "spins opposed in none of the Cu–Cu pairs at 5.31 Å, none at 7.21 Å and all at 7.93 Å", "energy_meV_per_magnetic_atom": 0.0}, {"order": "parallel spins", "energy_meV_per_magnetic_atom": 0}]}, "ground_state": {"method": "r²SCAN", "program": "dft", "energy_above_hull_meV_per_atom": 0}, "notes_on_the_results": {"notes": ["By their coarse meshes of k-points, the list's energies can be several meV off.", "The lowest orders that were compared lie within 1 meV per magnetic atom of each other, so in this method the crystal would order only below about 10 K, if at all, unless other pairs of spins couple more strongly.", "The magnetic order is undecided, since the lowest states are too close to rank with confidence. One of them has opposed spins and no net moment, and the values are for another.", "This is the lowest state found from nine collinear starts. The list's distances and energies, per Cu, are from rougher runs with fewer k-points, on the structure relaxed from parallel spins. With the full k-points, and relaxed only where that promised a gain, the best other state lies within 0.1 meV per Cu of it. In the rougher runs, an opposed order at −0.1 meV per Cu has a gap in r²SCAN that is 0.07 eV wider than parallel spins'. The list leaves out further states, from 0.0 up.", "Without a U, the gap in r²SCAN of a compound with moments on an open d shell can be several times too narrow."]}}